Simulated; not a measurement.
{"formula": "Y2In", "space_group": "P6_3/mmc", "property": "Raman spectrum", "method": {"name": "harmonic modes at Γ, from force constants by displacements in r²SCAN", "program": "The DFT code, with our own scripts for the modes and their symmetries", "known_error": "In our tests on 8 metals, half of 23 measured Raman lines were met within 2.1%, but three were 13 to 15% off."}, "notes": ["The lines' areas aren't calculated.", "The magnetic order has less symmetry than the atoms, and the modes are averaged over its domains, so any splitting that it causes is left out.", "Scattering by magnons is left out.", "The k-points can move a metal's low modes far: in our tests a denser mesh raised one by half in one metal, and made a large imaginary one real in another.", "The remaining notes are on the crystal's structure and ground state.", "r²SCAN can give a metal moments that are too large, or that the real one lacks, and can choose the wrong order."], "caution": "Some of these results are doubtful; see the notes after them.", "values": {"lines_allowed_by_symmetry": 2, "strongest_line_cm-1": null, "strongest_line_percent_of_area": null, "strongest_line_efficiency_1e-9_per_cm_per_sr": null, "total_efficiency_1e-9_per_cm_per_sr": null, "lines": [{"frequency_cm-1": 81, "symmetry": "E2g", "kinetic_energy_and_motion": "In 66%, Y 34%"}, {"frequency_cm-1": 158, "symmetry": "E2g", "kinetic_energy_and_motion": "Y 66%, In 34%"}], "optical_modes_by_where_symmetry_allows_them": {"Raman": "2E2g", "infrared": "2A2u + 2E1u", "neither Raman nor infrared": "2B1g + B2u + E2u"}}, "structure": {"cell": {"a": 5.399, "c": 6.756}, "sites": [["Y", "2a", 0, 0, 0], ["Y", "2c", "1/3", "2/3", 0.25], ["In", "2d", "1/3", "2/3", 0.75]], "relaxed_in": "r²SCAN", "starting_structure": "a measured one from the Crystallography Open Database"}, "ground_state": {"method": "r²SCAN", "program": "dft", "energy_above_hull_meV_per_atom": 0, "magnetic_order": "antiferromagnetic", "kind_of_order_is_decided_in_this_method": false}, "notes_on_the_results": {"notes": ["In r²SCAN the crystal has no gap, so any laser would be in resonance.", "A separate calculation of its harmonic spectrum, by frozen waves, found no imaginary mode at its own wavevectors.", "The remaining notes are on the crystal's structure and ground state.", "The magnetic order is undecided, since the lowest states are too close to rank with confidence.", "In its magnetic order, a distortion strains the crystal by up to 0.3% and shifts atoms by up to 0.09 Å, which is averaged out in the structure that is given."]}, "run_times": {"this_property": ["r²SCAN finite-difference Γ-point phonons with their ground state (24 atoms, 140 k-points, spin-polarised): 77 min on 16 vCPUs (AMD EPYC)."]}}